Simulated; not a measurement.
{"formula": "Nb6MnRu5", "space_group": "Immm", "property": "magnetic ground state among collinear orders", "method": {"name": "r²SCAN", "program": "dft", "known_error": "On metals of V to Ni other than oxides and halides in our tests, it told rightly whether a magnet has a net moment or is an antiferromagnet in 82 of 96, made strong magnets' net moments 14% too large on average, and gave moments to 13 of 22 that have no magnetic order. Its competing phases and elements may have used any of our builds. Put on one zero, their energies agreed within 0.13 meV per atom in nine of ten, but about one magnetic run in fifty ended in another state."}, "notes": ["The moments are spins alone, and a site's is that within a sphere whose radius is about 0.4 of its atom's shortest bond.", "A label such as Nb1 counts that element's sites, in the structure's order.", "Plain r²SCAN's moments in the antiferromagnetic metals that we tested were about right where the measured ones are large, but 1 to 2 μB too high where those are about 2 μB or less. Plain r²SCAN also gives moments, small or large, to many metals that have no magnetic order."], "caution": "Some of these results are doubtful; see the notes after them.", "values": {"magnetic_order": "antiferromagnetic", "kind_of_order_is_decided_in_this_method": true, "net_moment_μB_per_formula_unit": 0.0, "site_moments_μB": {"Nb1": [0.2, -0.2], "Nb2": [0.08, -0.08], "Mn": [2.41, -2.41], "Ru2": [0.29, -0.29], "Ru3": [0.11, -0.11]}, "list_of_orders": [{"order": "the ground state's order (spins opposed in none of the Mn–Mn pairs at 4.44 Å, none at 6.26 Å and all at 7.77 Å)", "energy_meV_per_magnetic_atom": -5.2}, {"order": "parallel spins", "energy_meV_per_magnetic_atom": 0}, {"order": "spins opposed in all of the Mn–Mn pairs at 4.44 Å, none at 6.26 Å and half at 7.77 Å", "energy_meV_per_magnetic_atom": 14.8}, {"order": "spins opposed in none of the Mn–Mn pairs at 4.44 Å, half at 6.26 Å and 3/4 at 7.77 Å", "energy_meV_per_magnetic_atom": 15.3}]}, "structure": {"cell": {"a": 4.448, "b": 6.249, "c": 13.509}, "sites": [["Nb", "4g", 0, 0.2407, 0], ["Nb", "8l", 0, 0.2559, 0.3381], ["Mn", "2b", 0, 0.5, 0.5], ["Ru", "2c", 0.5, 0.5, 0], ["Ru", "4i", 0, 0, 0.1759], ["Ru", "4j", 0.5, 0, 0.3335]], "relaxed_in": "r²SCAN", "starting_structure": "a calculated one from the Alexandria database"}, "ground_state": {"method": "r²SCAN", "program": "dft", "energy_above_hull_meV_per_atom": 93}, "notes_on_the_results": {"notes": ["By their coarse meshes of k-points, the list's energies can be several meV off.", "Spins are parallel out to 7.67 Å, and opposed in all of the Mn–Mn pairs at 7.77 Å and in none at 8.90 Å. The spins form alternating (001) layers, 6.8 Å apart.", "This is the lowest state found from 11 collinear starts. The list's distances and energies, per Mn, are from rougher runs with fewer k-points, on the structure relaxed from parallel spins. With the two compared states relaxed and with the full k-points, this state lies 10.6 meV per Mn below parallel spins. The list leaves out further states, from +29 up."]}}